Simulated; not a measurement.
{"formula": "Ba4As2O", "space_group": "I4/mmm", "property": "lattice thermal conductivity", "of": {"temperature_K": 300}, "method": {"name": "harmonic phonons by finite displacements in r²SCAN+rVV10", "program": "Our DFT code for the forces and phonopy 4.13 for the interpolation, with our own scripts for the force constants and sums", "known_error": "In our tests of r²SCAN, 11 of 136 crystals with a measured structure had an imaginary mode, and in 7 crystals whose lowest mode was at 20i to 73i cm⁻¹, VASP's lay within 9 cm⁻¹ of it."}, "caution": "Some of these results are doubtful; see the notes after them.", "structure": {"cell": {"a": 5.135, "c": 17.232}, "sites": [["Ba", "4c", 0, 0.5, 0], ["Ba", "4e", 0, 0, 0.1751], ["As", "4e", 0, 0, 0.3641], ["O", "2a", 0, 0, 0]], "relaxed_in": "r²SCAN+rVV10", "starting_structure": "a calculated one from the Materials Project"}, "values": {"conductivity_W_per_m_K": null}, "ground_state": {"method": "r²SCAN+rVV10", "program": "our DFT code", "energy_above_hull_meV_per_atom": 0, "magnetic_order": "none"}, "notes_on_the_results": {"notes": ["No conductivity was calculated, since the Boltzmann equation needs every phonon to be real.", "There are imaginary modes at 4 of the 4 wavevectors that were calculated. The lowest calculated mode is 94i cm⁻¹ at Γ. It has 79% of its kinetic energy on O and 18% on Ba, and moves the atoms mostly along c. O moves furthest. So the crystal would distort at 0 K, unless zero-point motion prevents it. Heat can make such a structure stable, which harmonic phonons can't show.", "The remaining notes are on the crystal's structure and ground state.", "At its size, the gap in r²SCAN+rVV10 is typically 20 to 40% too narrow, by our tests, and can be under half the real one."]}, "run_times": {"this_property": ["Our DFT code, r²SCAN+rVV10 single point (7 atoms, 256 k-points): 16 s on 4 vCPUs (AMD EPYC).", "Our DFT code, r²SCAN+rVV10 single point, 24 runs: from 17 s (7 atoms, 256 k-points) to 34 s (14 atoms, 128 k-points) on 16 vCPUs (AMD EPYC), summing to 10 min.", "Our DFT code, r²SCAN DFPT permittivity and Born charges with their ground state (7 atoms, 100 k-points, 11×11×11 k-mesh for the density and further k-points of its own for the field's response): 51 s on 16 vCPUs (AMD EPYC).", "phonopy, phonon spectrum and thermal properties from given force constants (7 atoms): 3 s on 4 vCPUs (AMD EPYC).", "phonopy, phonon density of states from given force constants (7 atoms): 2 s on 4 vCPUs (AMD EPYC).", "Together these used 3.0 vCPU-hours."]}}